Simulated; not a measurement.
{"formula": "BaCa3(CO3)4", "space_group": "R32", "property": "electronic permittivity and Born charges", "method": {"name": "HSE06 perturbation theory, with the ions held, on the structure from r²SCAN", "program": "dft", "known_error": "In our tests of HSE06 on 19 crystals without moments, the electronic permittivity was typically 2% from the measured one, and at worst 35% too low."}, "notes": ["The indices and the reflectance, at normal incidence, hold well below the gap and above the vibrations, and the polarisability is by Clausius and Mossotti's relation. A single permittivity is a mean over directions, and the single index and the reflectance follow from the mean electronic permittivity. The principal indices are listed lowest first, and the birefringence is their spread.", "Tensors have x along a and y in the plane of a and b, and a Born tensor is that of the atom at its site's listed position, with a row for each direction of the field. An element's sites are numbered in the structure's order.", "The remaining notes are on the crystal's structure and ground state.", "The gap in r²SCAN is typically 20 to 30% too narrow, by our tests."], "caution": "Some of these results are doubtful; see the notes after them.", "values": {"electronic_permittivity": 2.53, "refractive_index": 1.59, "principal_refractive_indices": [1.486, 1.64, 1.64], "birefringence": 0.154, "reflectance_below_the_gap": 0.052, "electronic_polarisability_Å3_per_formula_unit": 21.7, "electronic_permittivity_tensor": [[2.69, 0, 0], [0, 2.69, 0], [0, 0, 2.21]], "born_charges_e": [{"site": "Ba", "mean": 2.61}, {"site": "Ca", "mean": 2.5, "tensor": [[2.55, 0, 0], [0, 2.52, 0.02], [0, 0.06, 2.41]]}, {"site": "C1", "mean": 2.31, "tensor": [[3.29, 0, 0], [0, 3.29, 0], [0, 0, 0.35]]}, {"site": "C2", "mean": 2.28, "tensor": [[3.11, 0, 0], [0, 3.36, 0.39], [0, 0.22, 0.37]]}, {"site": "O1", "mean": -1.61, "tensor": [[-2.63, 0, 0], [0, -1.27, -0.13], [0, -0.11, -0.94]]}, {"site": "O2", "mean": -1.6, "tensor": [[-2.72, 0, 0], [0, -1.15, -0.21], [0, -0.16, -0.93]]}, {"site": "O3", "mean": -1.6, "tensor": [[-1.53, -0.58, -0.31], [-0.62, -2.33, -0.07], [-0.29, 0.01, -0.95]]}]}, "structure": {"cell": {"a": 10.248, "c": 8.893}, "sites": [["Ba", "3a", 0, 0, 0], ["Ca", "9d", 0.5388, 0, 0], ["C", "3b", 0, 0, 0.5], ["C", "9e", 0.4599, 0, 0.5], ["O", "9e", 0.5864, 0, 0.5], ["O", "9e", 0.8742, 0, 0.5], ["O", "18f", 0.003, 0.2089, 0.8165]], "relaxed_in": "r²SCAN", "starting_structure": "a calculated one from the Alexandria database"}, "ground_state": {"method": "r²SCAN", "program": "dft", "energy_above_hull_meV_per_atom": 21, "magnetic_order": "none"}, "notes_on_the_results": {"notes": ["The structure's stability wasn't tested in HSE06. In r²SCAN a vibration at Γ is imaginary, at 44i cm⁻¹."]}, "run_times": {"this_property": ["HSE06 single point (20 atoms, 3×3×3 k-mesh): 22 s on 16 vCPUs (Intel Xeon).", "HSE06 DFPT permittivity and Born charges with their ground state (20 atoms, 3×3×3 k-mesh, further k-points of its own for the field's response): 1.9 min on 16 vCPUs (Intel Xeon).", "Together these used 35 vCPU-minutes."]}}